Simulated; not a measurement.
{"formula": "N2O", "space_group": "Pnma", "property": "refractive index and optical absorption", "method": {"name": "r²SCAN+rVV10 by independent particles, moved to HSE06's gap, without excitons, local fields, phonons or spin–orbit coupling", "program": "dft", "known_error": "In our tests on three crystals of molecules or rare-gas atoms the refractive index was 6 to 9% too high, partly because their relaxed cells are denser than the measured ones."}, "notes": ["Local fields, which are strong in a molecule or a molecular ion, would lower the index most along its bonds, and can halve the birefringence.", "The onsets rest on HSE06's gap, which is too narrow in such crystals, and leave out excitons, which lower a real edge and so take back much of that error, or reverse it. In our two tests, that gap lay 0.3 and 0.4 eV above the measured edge of absorption.", "Coordinates of k are in the reciprocal axes of the conventional cell.", "The remaining notes are on the crystal's structure and ground state.", "In a crystal of molecules, the gap in r²SCAN+rVV10 was typically 35 to 45% narrower than by G₀W₀ in our tests."], "caution": "The crystal's structure or ground state is in some doubt; see the notes after the results.", "structure": {"cell": {"a": 5.878, "b": 5.476, "c": 5.407}, "sites": [["N", "4c", 0.1313, 0.25, 0.099], ["N", "4c", 0.1291, 0.25, 0.8909], ["O", "4c", 0.1321, 0.25, 0.3175]], "relaxed_in": "r²SCAN+rVV10", "starting_structure": "a calculated one from the Materials Project"}, "values": {"refractive_index_at_long_wavelengths": 1.58, "electronic_permittivity": 2.63, "refractive_index_at_589_nm": 1.6, "refractive_index_at_589_nm_by_polarisation": {"along a": 1.34, "along b": 1.34, "along c": 2.13}, "birefringence_at_long_wavelengths": 0.751, "birefringence_at_589_nm": 0.792, "abbe_number": 46, "onset_of_direct_absorption_at_1_per_μm_eV": 7.7, "onset_above_band_gap_eV": 0.16, "onset_of_direct_absorption_at_10_per_μm_eV": 7.76, "direct_absorption_at_589_nm_per_μm": 0, "efficiency_of_an_ideal_solar_cell_0.5_μm_thick_by_direct_absorption_percent": 0.0}, "measured": ["Measured on N2O (Pa-3): refractive index 1.424 (film, at 670 nm, 70 K, two-angle laser interferometry)."], "ground_state": {"method": "r²SCAN+rVV10", "program": "dft", "energy_above_hull_meV_per_atom": 194, "magnetic_order": "none"}, "notes_on_the_results": {"notes": ["Every transition is moved up by 1.20 eV, which makes the least direct gap 7.65 eV, as in HSE06. The band gap in HSE06 is 7.53 eV, and without phonons nothing is absorbed between the two.", "The transition across r²SCAN+rVV10's least direct gap, at a point near k = (0, 0.37, 0), is forbidden or nearly so: its Kane energy 2|p|²/m is under 0.01 eV. The first transition at that point whose mean Kane energy is 1 eV or more lies 0.13 eV higher.", "Some polarisation reaches 1 per μm at 7.68 eV, and at 7.89 eV all of them do, a spread of 0.20 eV. By axis, it is first reached at 7.89 eV along a, 7.72 eV along b and 7.68 eV along c.", "Up to 15 eV, the mean ε₂, smoothed by 0.1 eV, has peaks of 12 at 8.1 eV and 1.3 at 11.5 eV.", "The mean indices, the absorption, its onsets and the efficiency are from n and k averaged over the three principal polarisations, whose permittivities are the eigenvalues of the complex tensor. The electronic permittivity is the mean of those eigenvalues in the static limit, and so needn't be the mean index squared.", "The remaining notes are on the crystal's structure and ground state.", "The crystal's relaxation moved far from the starting structure.", "Another structure of this formula, one from the Materials Project in space group P2_13, lies 17 meV per atom below the crystal."]}, "run_times": {"this_property": ["HSE06 single point with band energies (12 atoms, 36 k-points, bands at 10 k-points): 9 s on 16 vCPUs (AMD EPYC).", "r²SCAN+rVV10 single point with independent-particle optics (12 atoms, 96 k-points, 48-point k-mesh for the optics, 72 bands, k·p interpolation between the k-points): 57 s on 4 vCPUs (Intel Xeon).", "r²SCAN+rVV10 single point with independent-particle optics (12 atoms, 96 k-points, 1 k-point for the optics, 26 empty bands): 18 s on 4 vCPUs (Intel Xeon).", "Together these used 7.4 vCPU-minutes."]}}